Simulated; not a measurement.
{"material": "SrAg2Ge2", "structure_type": "space group I4/mmm", "space_group": "I4/mmm (139)", "method": "Plane-wave PAW DFT, on a perfect, fully ordered crystal. r²SCAN, PBEsol and RPBE each relaxed it at 0 K within its space group, and searched its primitive cell for a lower electronic or magnetic state. Each keeps its own lattice. The main method is r²SCAN, whose lattice and moments any further method takes, with no such search. Spin–orbit coupling is left out unless it's named. Each film or square line is a flawless single crystal at 295 K, with the bulk's bands, and with walls that are assumed to scatter every electron diffusely. Grain boundaries, liners, surface states and confinement are left out, so the narrowest widths only show that model's limit. It's solved in the relaxation-time approximation, in which each state takes the transport time of the nearest patch of the Fermi surface in the bulk's full Boltzmann solution for scattering by phonons. A mean is over 192 evenly spread orientations, as for long grains in series.", "lab_check": "This model passed its lab check on elemental metals' films. With diffuse faces the main method differed from 16 measured rises in resistivity of thin single-crystal films, of 6 elemental metals and nearly all from one laboratory, by 39% on average (12 too low), where our limit for passing is 50%, and gave about half of the one magnet's. It differed from 12 less certain values by a factor of 1.5 on average. An earlier study of this model missed a stricter limit on more films. Lines are unchecked. No compound has a firm check.", "conventional_cell_by_method": {"r²SCAN": {"a_A": 4.4572, "c_A": 10.8174}, "PBEsol": {"a_A": 4.4181, "c_A": 10.6769}, "RPBE": {"a_A": 4.5715, "c_A": 11.0047}}, "primitive_cell_in_r²SCAN": {"vectors_A": [[-2.2286, 2.2286, 5.4087], [2.2286, -2.2286, 5.4087], [2.2286, 2.2286, -5.4087]], "fractional_sites": [["Sr", 0.0, 0.0, 0.0], ["Ag", 0.75, 0.25, 0.5], ["Ag", 0.25, 0.75, 0.5], ["Ge", 0.3867, 0.3867, 0.0], ["Ge", 0.6133, 0.6133, 0.0]]}, "largest_difference_from_a_fuller_solution_on_the_Cartesian_axes_at_5_to_20_nm_percent": {"r²SCAN": 2.2, "PBEsol": 2.5, "RPBE": 3.2, "r²SCAN with spin–orbit coupling": 2.3}, "widths_nm": [2, 3, 4, 5, 7, 10, 15, 20, 30, 50], "mean_resistivity_uohm_cm": {"r²SCAN": {"bulk": 13.4, "film": [48.4, 38.0, 32.5, 29.0, 24.8, 21.4, 18.7, 17.3, 15.9, 14.9], "line": [93.9, 67.5, 54.1, 46.0, 36.7, 29.6, 24.0, 21.2, 18.4, 16.3]}, "PBEsol": {"bulk": 12.6, "film": [45.6, 35.8, 30.6, 27.3, 23.3, 20.2, 17.6, 16.3, 15.0, 14.0], "line": [88.7, 63.7, 51.1, 43.4, 34.6, 27.9, 22.6, 20.0, 17.4, 15.3]}, "RPBE": {"bulk": 16.3, "film": [53.7, 42.5, 36.6, 32.8, 28.3, 24.8, 21.9, 20.4, 19.0, 17.8], "line": [101.0, 72.9, 58.9, 50.4, 40.6, 33.1, 27.3, 24.4, 21.5, 19.3]}, "r²SCAN with spin–orbit coupling": {"bulk": 13.5, "film": [48.5, 38.1, 32.5, 29.0, 24.8, 21.5, 18.8, 17.4, 16.0, 14.9], "line": [94.1, 67.6, 54.2, 46.1, 36.8, 29.6, 24.0, 21.3, 18.5, 16.3]}}, "least_and_most_of_the_orientations_tried_in_r²SCAN_uohm_cm": {"film": {"5 nm": [19.1, 34.9], "10 nm": [14.5, 25.6], "20 nm": [11.9, 20.5]}, "line": {"5 nm": [32.0, 54.8], "10 nm": [20.5, 34.9], "20 nm": [14.7, 24.8]}}, "by_top_face_in_r²SCAN_uohm_cm": {"(001), with the current along [100]": {"film": {"5 nm": 33.5, "10 nm": 25.3, "20 nm": 20.5}, "line": {"5 nm": 54.5, "10 nm": 34.7, "20 nm": 24.7}}, "(001), with the current at right angles to [100]": {"film": {"5 nm": 33.5, "10 nm": 25.3, "20 nm": 20.5}, "line": {"5 nm": 54.6, "10 nm": 34.7, "20 nm": 24.7}}, "(100), with the current along [010]": {"film": {"5 nm": 31.2, "10 nm": 23.5, "20 nm": 19.3}, "line": {"5 nm": 54.5, "10 nm": 34.7, "20 nm": 24.7}}, "(100), with the current at right angles to [010]": {"film": {"5 nm": 19.1, "10 nm": 14.5, "20 nm": 11.9}, "line": {"5 nm": 32.0, "10 nm": 20.5, "20 nm": 14.7}}, "(110), with the current along [1-11]": {"film": {"5 nm": 23.9, "10 nm": 17.5, "20 nm": 14.1}, "line": {"5 nm": 35.4, "10 nm": 23.0, "20 nm": 16.7}}, "(110), with the current at right angles to [1-11]": {"film": {"5 nm": 30.0, "10 nm": 22.1, "20 nm": 17.8}, "line": {"5 nm": 50.0, "10 nm": 31.6, "20 nm": 22.3}}, "(101), with the current along [010]": {"film": {"5 nm": 33.5, "10 nm": 24.5, "20 nm": 19.8}, "line": {"5 nm": 54.8, "10 nm": 34.9, "20 nm": 24.8}}, "(101), with the current at right angles to [010]": {"film": {"5 nm": 21.2, "10 nm": 15.9, "20 nm": 13.0}, "line": {"5 nm": 32.4, "10 nm": 21.3, "20 nm": 15.6}}, "(111), with the current along [1-10]": {"film": {"5 nm": 33.0, "10 nm": 24.3, "20 nm": 19.7}, "line": {"5 nm": 54.5, "10 nm": 34.8, "20 nm": 24.8}}, "(111), with the current at right angles to [1-10]": {"film": {"5 nm": 20.0, "10 nm": 15.1, "20 nm": 12.5}, "line": {"5 nm": 32.8, "10 nm": 21.1, "20 nm": 15.3}}}, "mean_resistivity_of_a_10_nm_line": {"range_across_methods_as_percent_of_their_mean": 17.0, "over_copper's_in_the_same_functional": {"r²SCAN": 3.64, "PBEsol": 3.47, "RPBE": 3.82, "r²SCAN with spin–orbit coupling": 3.65}}, "mean_resistivity_of_a_5_nm_line": {"range_across_methods_as_percent_of_their_mean": 15.0, "over_copper's_in_the_same_functional": {"r²SCAN": 3.17, "PBEsol": 3.03, "RPBE": 3.27, "r²SCAN with spin–orbit coupling": 3.18}}, "run_times": ["r²SCAN relaxation of the crystal, with a search for lower electronic states, in the DFT code (5 atoms): 176 s on 32 vCPUs (AMD EPYC).", "PBEsol relaxation of the crystal, with a search for lower electronic states, in the DFT code (5 atoms): 211 s on 32 vCPUs (Intel Xeon).", "RPBE relaxation of the crystal, with a search for lower electronic states, in the DFT code (5 atoms): 258 s on 32 vCPUs (AMD EPYC 9755).", "r²SCAN phonons and phonon-limited resistivity, in the DFT code (5 atoms): 150 s on one H100.", "PBEsol phonons and phonon-limited resistivity, in the DFT code (5 atoms): 81 s on one H100.", "RPBE phonons and phonon-limited resistivity, in the DFT code (5 atoms): 72 s on one H100.", "r²SCAN with spin–orbit coupling phonons and phonon-limited resistivity, in the DFT code (5 atoms): 599 s on one H100."]}